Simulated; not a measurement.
{"formula": "SrCaSn", "space_group": "P-62m", "property": "refractive index and optical absorption", "method": {"name": "r²SCAN by independent particles, moved to HSE06's gap, without excitons, local fields, phonons or spin–orbit coupling", "program": "dft", "known_error": "In our tests on 54 crystals with direct gaps over 1.2 eV, it missed the refractive index measured below the gap by 3% on average, while Abbe numbers were about a quarter too high, and absorption near the edge was often only half the measured."}, "caution": "The crystal's structure or ground state is in some doubt; see the notes after the results.", "values": {"refractive_index_at_long_wavelengths": 4.19, "electronic_permittivity": 17.6, "refractive_index_at_589_nm": 3.49, "refractive_index_at_589_nm_by_polarisation": {"across c": 3.34, "along c": 3.97}, "birefringence_at_long_wavelengths": 1.084, "birefringence_at_589_nm": 0.629, "abbe_number": null, "onset_of_direct_absorption_at_1_per_μm_eV": 0.31, "onset_above_band_gap_eV": 0.0, "onset_of_direct_absorption_at_10_per_μm_eV": 1.44, "direct_absorption_at_589_nm_per_μm": 63, "efficiency_of_an_ideal_solar_cell_0.5_μm_thick_by_direct_absorption_percent": 5.3}, "structure": {"cell": {"a": 8.489, "c": 5.063}, "sites": [["Sr", "3f", 0.4211, 0, 0], ["Ca", "3g", 0.7461, 0, 0.5], ["Sn", "1a", 0, 0, 0], ["Sn", "2d", "1/3", "2/3", 0.5]], "relaxed_in": "r²SCAN", "starting_structure": "a calculated one from the Open Quantum Materials Database"}, "ground_state": {"method": "r²SCAN", "program": "dft", "energy_above_hull_meV_per_atom": 31, "magnetic_order": "none"}, "notes_on_the_results": {"notes": ["Every transition is moved up by 0.15 eV, which makes the least direct gap 0.31 eV, as in HSE06. That is also its band gap.", "The transition across r²SCAN's least direct gap, at Γ, is allowed: its Kane energy 2|p|²/m is 2.46 eV, as a mean over polarisations (0.00 across c and 7.4 along c).", "Some polarisation reaches 1 per μm at 0.31 eV, and at 1.17 eV all of them do, a spread of 0.87 eV. By axis, it is first reached at 1.17 eV across c and 0.31 eV along c.", "Up to 7 eV, the mean ε₂, smoothed by 0.1 eV, has peaks of 6.3 at 0.5 eV, 26 at 2.0 eV, 10 at 3.7 eV and 4.8 at 5.3 eV.", "Light of 589 nm lies above the direct gap, so the index there is the real part of a complex one, which we haven't tested and which can change fast with the wavelength. The mean index doesn't rise from 656 nm to 486, where it is 5.21 and 2.53, so it has no Abbe number.", "Sunlight (AM1.5G) offers 68.9 mA/cm² above the band gap of 0.31 eV, of which a film 500 nm thick on a mirror, with no reflection at its front, absorbs 67.3. With only the radiative loss of a perfect absorber with that gap, a film's efficiency would be 5.3%.", "The onsets share the error of HSE06's gap. In our tests on 27 semiconductors to which it gave under 1 eV, HSE06 missed the measured gap by 0.2 eV on average.", "The remaining notes are on the crystal's structure and ground state.", "The crystal lies 31 meV per atom above another structure of this formula, a measured one (COD 1528699) in space group Pnma.", "In r²SCAN, a gap as narrow as this crystal's is often half the real one, or less."]}, "run_times": {"this_property": ["HSE06 single point with band energies, 3 runs (9 atoms, 96 k-points): from 27 s (bands at 2 k-points) to 2.2 min (bands at 3 k-points) on 16 vCPUs, summing to 3.2 min.", "r²SCAN single point with independent-particle optics (9 atoms, 175 k-points, 136 bands, k·p interpolation between the k-points): 2.4 min on 4 vCPUs (Intel Xeon).", "r²SCAN single point with independent-particle optics (9 atoms, 175 k-points, 1 k-point for the optics, 43 empty bands): 56 s on 4 vCPUs (Intel Xeon).", "Together these used 65 vCPU-minutes."]}}